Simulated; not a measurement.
{"formula": "MgCr2O4", "space_group": "Fd-3m", "property": "band gap and magnetic moments under pressure", "method": {"name": "r²SCAN+U (U = 1 eV on Cr), from cells of slightly less and more volume with the shape and atoms relaxed, at 0 K", "program": "dft", "known_error": "In our tests of r²SCAN on nine mostly stiff crystals without moments, the gap's dE/d ln V was on average 1.0 eV from the measured one and its dE/dP 7 meV per GPa, though a soft crystal's error per GPa can be many times that, and those tests say nothing of a magnet's slopes."}, "notes": ["The remaining notes are on the crystal's structure and ground state.", "In our tests on oxides, the gap in r²SCAN with a U missed measured ones by 0.5 eV on average, and was about as often too wide as too narrow.", "r²SCAN+U can choose the wrong magnetic order, or give one to a crystal that really has none."], "caution": "The crystal's structure or ground state is in some doubt; see the notes after the results.", "structure": {"origin_choice": 2, "cell": {"a": 8.346}, "sites": [["Mg", "8a", 0.125, 0.125, 0.125], ["Cr", "16d", 0.5, 0.5, 0.5], ["O", "32e", 0.261, 0.261, 0.261]], "relaxed_in": "r²SCAN+U (U = 1 eV on Cr)", "starting_structure": "a measured one from the Crystallography Open Database"}, "values": {"gap_slope_with_pressure_meV_per_GPa": 6.9, "gap_slope_with_log_volume_eV": -1.29, "least_direct_gap_slope_with_log_volume_eV": -1.29, "log_moment_slope_with_log_volume": 0.2, "hydrostatic_bulk_modulus_GPa": 187}, "measured": ["Measured: bulk modulus 182.5 GPa (normal spinel, literature compression study).", "Measured: bulk modulus 189 GPa (spinel)."], "ground_state": {"method": "r²SCAN+U", "program": "dft", "energy_above_hull_meV_per_atom": 0, "band_gap_eV": 3.25, "magnetic_order": "antiferromagnetic"}, "notes_on_the_results": {"notes": ["With 2% less and more volume (steps of 0.02 in ln V), and the shape and atoms relaxed, in the same magnetic order, the pressure changes by +3.91 and −3.58 GPa, which is a bulk modulus of 187 GPa.", "The r²SCAN+U gap changes by +26 meV when squeezed and by −26 meV when stretched, so dE/d ln V is −1.29 eV and dE/dP is 6.9 meV per GPa.", "The gap stays direct, so the least direct gap has nearly the same slope.", "The integral of the spin density's size, which is 0.87 μB per atom, changes by −0.41% when squeezed and by +0.41% when stretched, so d ln m/d ln V is 0.20.", "The remaining notes are on the crystal's structure and ground state.", "In its magnetic order, a distortion strains the crystal by up to 0.3% and shifts atoms by up to 0.01 Å, which is averaged out in the structure that is given."]}, "run_times": {"this_property": ["r²SCAN+U relaxation in a fixed cell, 5 runs (28 atoms, 150 k-points, spin-polarised): from 39 s (1 step) to 2.9 min (3 steps) on 16 vCPUs, summing to 7.5 min.", "r²SCAN+U single point with band energies, 3 runs (28 atoms, 150 k-points, bands at 16 k-points, spin-polarised): 34 to 42 s each on 16 vCPUs (AMD EPYC), summing to 1.9 min.", "Together these used 2.5 vCPU-hours."]}}